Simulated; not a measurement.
{"formula": "SrRu2Ge2", "space_group": "I4/mmm", "property": "surface energy and work function", "of": {"face": "(1 0 1)", "termination": "half a plane of Sr, with Ru at 1.00 Å beneath it as cut"}, "method": {"name": "r²SCAN on a slab", "program": "dft", "known_error": "In our r²SCAN tests, work functions were 0.2 eV too low on average and up to 0.7 (37 faces of 16 crystals), and five elements' mean surface energies within 21% of measurement; compounds' are untested."}, "notes": ["The surface stress is rough: in our test on one face of a metal, it went from 0.8 to 1.9 N/m with the mesh and the thickness.", "The cut leaves half of one plane on each side, and a face that ends in a whole plane can have very different values.", "The cut breaks 16.5 Sr–Ge (3.39 Å), 16.5 Sr–Ru (3.37 Å), 8.3 Ru–Ge (2.43 Å) and 8.3 Ru–Ru (3.06 Å) bonds per nm², for the two new faces together.", "The slab is bare and stoichiometric. A learned potential (PET-OMat) chose its cut and starting positions, from which r²SCAN relaxed it. A reconstruction may have been missed, and no other thickness was tried."], "values": {"surface_energy_J_per_m2": 1.74, "work_function_eV": 3.03, "tensile_surface_stress_averaged_over_directions_N_per_m": 1.1, "outer_atoms_move_out_from_slab_middle_A": {"Sr": -0.17}}, "structure": {"cell": {"a": 4.321, "c": 10.323}, "sites": [["Sr", "2a", 0, 0, 0], ["Ru", "4d", 0, 0.5, 0.25], ["Ge", "4e", 0, 0, 0.3575]], "relaxed_in": "r²SCAN", "starting_structure": "a calculated one from the Materials Project", "slab": {"atoms": 40, "thickness_A": 15.9, "surface_cell": {"a": 6.0, "b": 8.56, "gamma": 109.7}}}, "ground_state": {"method": "r²SCAN", "program": "dft", "energy_above_hull_meV_per_atom": 0, "magnetic_order": "none"}, "notes_on_the_results": {"notes": ["Another cut of this face gives 1.63 J/m²."]}, "run_times": {"this_property": ["The learned potential PET-OMat, first guess at the structure, which DFT may not use (5 atoms): 9 s on 4 vCPUs (AMD EPYC).", "The learned potential PET-OMat, screening and relaxations of candidate slabs, 3 runs (at most 112 atoms): from 36 s (1 face) to 87 s (12 faces) on 16 vCPUs, summing to 2.9 min.", "r²SCAN relaxation in a fixed cell, 4 runs (cell with vacuum): from 19 s (20 atoms, 81 k-points, 4 steps) to 84 s (40 atoms, 35 k-points, 5 steps) on 16 vCPUs (AMD EPYC), summing to 3.0 min.", "r²SCAN single point, 6 runs: from 20 s (10 atoms, 1,053 k-points) to 73 s (40 atoms, 70 k-points, cell with vacuum) on 16 vCPUs, summing to 4.7 min.", "r²SCAN single point, 2 runs (5 atoms): 60 s (2,873 k-points) and 87 s (2,275 k-points) on 4 vCPUs (Intel Xeon).", "Together these used 3.0 vCPU-hours.", "These runs were for 4 cuts of its faces together."]}}